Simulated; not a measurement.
{"material": "amorphous B₀.₆Tm₀.₄O₁.₅ on 4H-SiC", "family": "amorphous insulators on GaN and silicon carbide", "design": {"channel": "4H-SiC", "host": "B", "guest": "Tm", "share": 0.4, "nitrogen": 0}, "what": "one periodic stack of amorphous B₀.₆Tm₀.₄O₁.₅ and 4H-SiC(0001), with two interfaces", "formula": "Tm17B25C120H24O75Si120", "method": "Quenched from the melt with the learned potential PET-MAD, and partly relaxed in r²SCAN (our DFT code) with the channel's inner planes held. The barriers use this stack's line-up, HSE06 edges for the channel, and dielectric-dependent PBE0 edges for the vibrating glass. The channel is two mirrored halves, whose backs are capped with hydrogen and face each other across a gap.", "check_against_measurements": {"summary": "Barriers for holes were compared with 18 photoemission values from three groups, mostly of simple oxides on GaN. A change of insulator within one group's values was 0.63 eV off, against 1.03 eV for predicting no change, but among the metal oxides alone it was hardly better than predicting no change. Barriers for electrons failed the same check (1.6 eV off, no better than no change), and oxynitrides, the interface's own dipole and the other properties are unchecked.", "properties": {"barrier for holes": {"bar": "missed, with an error in a change of 0.63 eV, where 0.5 was allowed and predicting no change gives 1.03", "least_change_taken_as_resolved": "0.65 eV"}}, "failed": {"barrier for electrons": "an error in a change of 1.63 eV, against a bar of 0.50 and 1.60 for predicting no change"}}, "known_limit": "Against 12 measured cases on GaN and SiC, ten of this method's conduction edges were within about 0.8 eV, as often high as low. MgO's was about 3 eV too low, and that of an oxide of Al and Ti 1.5 eV too high. So a change in the barrier for electrons between insulators was no better than predicting none. Where our DFT code holds a lanthanide's 4f shell in the core, it uses pslibrary's PAW files with an added f projector. That projector was set by agreement with VASP, so a repeat in VASP isn't wholly independent.", "caveats": ["The learned potential treated Tm as Lu. DFT has Tm with its 4f shell in the core, so the edges leave out any 4f levels.", "By our own rule, a cell is partly crystallised if its cations' strongest Bragg peak is over half a perfect crystal's. Glassy ones have 0.15 to 0.4 of it, and some lie between.", "The hybrid's gaps of these glasses can miss those of real films by about 2 eV either way. Silica's is 9.9 eV against a measured 8.9 (Afanas'ev and Stesmans, 2000), and MgO's barriers on GaN are 2.3 eV for holes and 0.1 for electrons, against a measured 1.2 and 2.8 (Supardan and colleagues, 2019)."], "quench_ps": 13.8, "partly_crystallised": false, "strongest_bragg_peak_of_the_cations": 0.218, "barriers_ev": {"electrons": 1.345, "holes": 3.147}, "r2scan_gap_at_one_k_point_ev": 2.998, "largest_force_left_ev_angstrom": 0.951, "structure_from_learned_potential": {"lattice_angstrom": [[9.228, 5.328, 0.0], [-9.228, 5.328, 0.0], [0.0, 0.0, 44.63]], "sites_fractional": [["Si", 0.9937, 0.4975, 0.6144], ["Si", 0.1659, 0.8387, 0.6139], ["Si", 0.9983, 0.9996, 0.6126], ["Si", 0.156, 0.3292, 0.6141], ["Si", 0.3285, 0.6618, 0.6146], ["Si", 0.3317, 0.1701, 0.6147], ["Si", 0.4956, 0.4997, 0.614], ["Si", 0.6614, 0.8343, 0.6132], ["Si", 0.5018, 0.9961, 0.6146], ["Si", 0.6615, 0.3318, 0.6154], ["Si", 0.8349, 0.675, 0.6125], ["Si", 0.8296, 0.1662, 0.6146], ["C", 0.1631, 0.6668, 0.601], ["C", 0.3361, 0.0029, 0.6011], ["C", 0.1635, 0.1662, 0.5999], ["C", 0.3278, 0.4961, 0.6001], ["C", 0.4947, 0.829, 0.5994], ["C", 0.4987, 0.335, 0.6003], ["C", 0.6639, 0.6679, 0.6003], ["C", 0.8303, 0.9994, 0.5999], ["C", 0.6635, 0.1666, 0.6004], ["C", 0.8286, 0.5017, 0.6012], ["C", 0.0003, 0.8356, 0.5983], ["C", 0.9938, 0.3329, 0.5994], ["Si", 0.1661, 0.6665, 0.5582], ["Si", 0.3343, 0.0007, 0.5582], ["Si", 0.1662, 0.1667, 0.5577], ["Si", 0.3321, 0.4992, 0.5578], ["Si", 0.4988, 0.8324, 0.5574], ["Si", 0.4999, 0.3335, 0.5579], ["Si", 0.666, 0.6669, 0.5576], ["Si", 0.8328, 0.0001, 0.5576], ["Si", 0.6659, 0.1668, 0.558], ["Si", 0.8324, 0.5, 0.558], ["Si", 0.0003, 0.8337, 0.5568], ["Si", 0.9989, 0.3333, 0.5576], ["C", 0.1667, 0.5, 0.5436], ["C", 0.3333, 0.8333, 0.5436], ["C", 0.1667, 1.0, 0.5436], ["C", 0.3333, 0.3333, 0.5436], ["C", 0.5, 0.6667, 0.5436], ["C", 0.5, 0.1667, 0.5436], ["C", 0.6667, 0.5, 0.5436], ["C", 0.8333, 0.8333, 0.5436], ["C", 0.6667, 1.0, 0.5436], ["C", 0.8333, 0.3333, 0.5436], ["C", 0.0, 0.6667, 0.5436], ["C", 0.0, 0.1667, 0.5436], ["Si", 0.1667, 0.5, 0.5012], ["Si", 0.3333, 0.8333, 0.5012], ["Si", 0.1667, 1.0, 0.5012], ["Si", 0.3333, 0.3333, 0.5012], ["Si", 0.5, 0.6667, 0.5012], ["Si", 0.5, 0.1667, 0.5012], ["Si", 0.6667, 0.5, 0.5012], ["Si", 0.8333, 0.8333, 0.5012], ["Si", 0.6667, 1.0, 0.5012], ["Si", 0.8333, 0.3333, 0.5012], ["Si", 0.0, 0.6667, 0.5012], ["Si", 0.0, 0.1667, 0.5012], ["C", 0.1667, 0.6667, 0.4871], ["C", 0.3333, 0.0, 0.4871], ["C", 0.1667, 0.1667, 0.4871], ["C", 0.3333, 0.5, 0.4871], ["C", 0.5, 0.8333, 0.4871], ["C", 0.5, 0.3333, 0.4871], ["C", 0.6667, 0.6667, 0.4871], ["C", 0.8333, 0.0, 0.4871], ["C", 0.6667, 0.1667, 0.4871], ["C", 0.8333, 0.5, 0.4871], ["C", 0.0, 0.8333, 0.4871], ["C", 0.0, 0.3333, 0.4871], ["Si", 0.1667, 0.6667, 0.4448], ["Si", 0.3333, 0.0, 0.4448], ["Si", 0.1667, 0.1667, 0.4448], ["Si", 0.3333, 0.5, 0.4448], ["Si", 0.5, 0.8333, 0.4448], ["Si", 0.5, 0.3333, 0.4448], ["Si", 0.6667, 0.6667, 0.4448], ["Si", 0.8333, 0.0, 0.4448], ["Si", 0.6667, 0.1667, 0.4448], ["Si", 0.8333, 0.5, 0.4448], ["Si", 0.0, 0.8333, 0.4448], ["Si", 0.0, 0.3333, 0.4448], ["C", 1.0, 0.5, 0.4308], ["C", 0.1667, 0.8333, 0.4308], ["C", 0.0, 0.0, 0.4308], ["C", 0.1667, 0.3333, 0.4308], ["C", 0.3333, 0.6667, 0.4308], ["C", 0.3333, 0.1667, 0.4308], ["C", 0.5, 0.5, 0.4308], ["C", 0.6667, 0.8333, 0.4308], ["C", 0.5, 1.0, 0.4308], ["C", 0.6667, 0.3333, 0.4308], ["C", 0.8333, 0.6667, 0.4308], ["C", 0.8333, 0.1667, 0.4308], ["Si", 1.0, 0.5, 0.3884], ["Si", 0.1667, 0.8333, 0.3884], ["Si", 0.0, 0.0, 0.3884], ["Si", 0.1667, 0.3333, 0.3884], ["Si", 0.3333, 0.6667, 0.3884], ["Si", 0.3333, 0.1667, 0.3884], ["Si", 0.5, 0.5, 0.3884], ["Si", 0.6667, 0.8333, 0.3884], ["Si", 0.5, 1.0, 0.3884], ["Si", 0.6667, 0.3333, 0.3884], ["Si", 0.8333, 0.6667, 0.3884], ["Si", 0.8333, 0.1667, 0.3884], ["C", 0.1667, 0.6667, 0.3742], ["C", 0.3333, 0.0, 0.3742], ["C", 0.1667, 0.1667, 0.3742], ["C", 0.3333, 0.5, 0.3742], ["C", 0.5, 0.8333, 0.3742], ["C", 0.5, 0.3333, 0.3742], ["C", 0.6667, 0.6667, 0.3742], ["C", 0.8333, 0.0, 0.3742], ["C", 0.6667, 0.1667, 0.3742], ["C", 0.8333, 0.5, 0.3742], ["C", 0.0, 0.8333, 0.3742], ["C", 0.0, 0.3333, 0.3742], ["H", 0.1667, 0.6667, 0.3503], ["H", 0.3333, 0.0, 0.3503], ["H", 0.1667, 0.1667, 0.3503], ["H", 0.3333, 0.5, 0.3503], ["H", 0.5, 0.8333, 0.3503], ["H", 0.5, 0.3333, 0.3503], ["H", 0.6667, 0.6667, 0.3503], ["H", 0.8333, 0.0, 0.3503], ["H", 0.6667, 0.1667, 0.3503], ["H", 0.8333, 0.5, 0.3503], ["H", 0.0, 0.8333, 0.3503], ["H", 0.0, 0.3333, 0.3503], ["Si", 0.9987, 0.5066, 0.0006], ["Si", 0.1678, 0.8397, 0.9988], ["Si", 0.9991, 0.0077, 0.999], ["Si", 0.1712, 0.3467, 0.9982], ["Si", 0.3329, 0.6686, 0.0004], ["Si", 0.336, 0.1709, 0.9995], ["Si", 0.5048, 0.5004, 0.0008], ["Si", 0.6661, 0.8377, 0.9987], ["Si", 0.5005, 0.0047, 0.9992], ["Si", 0.6637, 0.3362, 0.002], ["Si", 0.8389, 0.6689, 0.9992], ["Si", 0.8323, 0.1753, 0.0006], ["C", 0.1671, 0.6716, 0.0139], ["C", 0.3337, 0.0036, 0.014], ["C", 0.1681, 0.1747, 0.0123], ["C", 0.3386, 0.5045, 0.014], ["C", 0.4999, 0.836, 0.0132], ["C", 0.4988, 0.3346, 0.0156], ["C", 0.671, 0.6716, 0.0124], ["C", 0.8316, 0.0045, 0.0135], ["C", 0.6653, 0.1709, 0.0149], ["C", 0.832, 0.5023, 0.0149], ["C", 0.9999, 0.8388, 0.0133], ["C", 0.0033, 0.341, 0.0135], ["Si", 0.1668, 0.6679, 0.0562], ["Si", 0.3333, 0.0005, 0.0561], ["Si", 0.1669, 0.1683, 0.0556], ["Si", 0.334, 0.5002, 0.0563], ["Si", 0.5, 0.8339, 0.056], ["Si", 0.4993, 0.3329, 0.0571], ["Si", 0.6679, 0.668, 0.0558], ["Si", 0.8329, 0.0004, 0.056], ["Si", 0.6661, 0.1672, 0.0567], ["Si", 0.8332, 0.5004, 0.0569], ["Si", 0.9999, 0.8344, 0.0559], ["Si", 0.001, 0.3347, 0.0561], ["C", 0.1667, 0.5, 0.0704], ["C", 0.3333, 0.8333, 0.0704], ["C", 0.1667, 1.0, 0.0704], ["C", 0.3333, 0.3333, 0.0704], ["C", 0.5, 0.6667, 0.0704], ["C", 0.5, 0.1667, 0.0704], ["C", 0.6667, 0.5, 0.0704], ["C", 0.8333, 0.8333, 0.0704], ["C", 0.6667, 1.0, 0.0704], ["C", 0.8333, 0.3333, 0.0704], ["C", 0.0, 0.6667, 0.0704], ["C", 0.0, 0.1667, 0.0704], ["Si", 0.1667, 0.5, 0.1128], ["Si", 0.3333, 0.8333, 0.1128], ["Si", 0.1667, 1.0, 0.1128], ["Si", 0.3333, 0.3333, 0.1128], ["Si", 0.5, 0.6667, 0.1128], ["Si", 0.5, 0.1667, 0.1128], ["Si", 0.6667, 0.5, 0.1128], ["Si", 0.8333, 0.8333, 0.1128], ["Si", 0.6667, 1.0, 0.1128], ["Si", 0.8333, 0.3333, 0.1128], ["Si", 0.0, 0.6667, 0.1128], ["Si", 0.0, 0.1667, 0.1128], ["C", 0.1667, 0.6667, 0.127], ["C", 0.3333, 0.0, 0.127], ["C", 0.1667, 0.1667, 0.127], ["C", 0.3333, 0.5, 0.127], ["C", 0.5, 0.8333, 0.127], ["C", 0.5, 0.3333, 0.127], ["C", 0.6667, 0.6667, 0.127], ["C", 0.8333, 0.0, 0.127], ["C", 0.6667, 0.1667, 0.127], ["C", 0.8333, 0.5, 0.127], ["C", 0.0, 0.8333, 0.127], ["C", 0.0, 0.3333, 0.127], ["Si", 0.1667, 0.6667, 0.1693], ["Si", 0.3333, 0.0, 0.1693], ["Si", 0.1667, 0.1667, 0.1693], ["Si", 0.3333, 0.5, 0.1693], ["Si", 0.5, 0.8333, 0.1693], ["Si", 0.5, 0.3333, 0.1693], ["Si", 0.6667, 0.6667, 0.1693], ["Si", 0.8333, 0.0, 0.1693], ["Si", 0.6667, 0.1667, 0.1693], ["Si", 0.8333, 0.5, 0.1693], ["Si", 0.0, 0.8333, 0.1693], ["Si", 0.0, 0.3333, 0.1693], ["C", 1.0, 0.5, 0.1832], ["C", 0.1667, 0.8333, 0.1832], ["C", 0.0, 0.0, 0.1832], ["C", 0.1667, 0.3333, 0.1832], ["C", 0.3333, 0.6667, 0.1832], ["C", 0.3333, 0.1667, 0.1832], ["C", 0.5, 0.5, 0.1832], ["C", 0.6667, 0.8333, 0.1832], ["C", 0.5, 1.0, 0.1832], ["C", 0.6667, 0.3333, 0.1832], ["C", 0.8333, 0.6667, 0.1832], ["C", 0.8333, 0.1667, 0.1832], ["Si", 1.0, 0.5, 0.2257], ["Si", 0.1667, 0.8333, 0.2257], ["Si", 0.0, 0.0, 0.2257], ["Si", 0.1667, 0.3333, 0.2257], ["Si", 0.3333, 0.6667, 0.2257], ["Si", 0.3333, 0.1667, 0.2257], ["Si", 0.5, 0.5, 0.2257], ["Si", 0.6667, 0.8333, 0.2257], ["Si", 0.5, 1.0, 0.2257], ["Si", 0.6667, 0.3333, 0.2257], ["Si", 0.8333, 0.6667, 0.2257], ["Si", 0.8333, 0.1667, 0.2257], ["C", 0.1667, 0.6667, 0.2398], ["C", 0.3333, 0.0, 0.2398], ["C", 0.1667, 0.1667, 0.2398], ["C", 0.3333, 0.5, 0.2398], ["C", 0.5, 0.8333, 0.2398], ["C", 0.5, 0.3333, 0.2398], ["C", 0.6667, 0.6667, 0.2398], ["C", 0.8333, 0.0, 0.2398], ["C", 0.6667, 0.1667, 0.2398], ["C", 0.8333, 0.5, 0.2398], ["C", 0.0, 0.8333, 0.2398], ["C", 0.0, 0.3333, 0.2398], ["H", 0.1667, 0.6667, 0.2638], ["H", 0.3333, 0.0, 0.2638], ["H", 0.1667, 0.1667, 0.2638], ["H", 0.3333, 0.5, 0.2638], ["H", 0.5, 0.8333, 0.2638], ["H", 0.5, 0.3333, 0.2638], ["H", 0.6667, 0.6667, 0.2638], ["H", 0.8333, 0.0, 0.2638], ["H", 0.6667, 0.1667, 0.2638], ["H", 0.8333, 0.5, 0.2638], ["H", 0.0, 0.8333, 0.2638], ["H", 0.0, 0.3333, 0.2638], ["B", 0.1052, 0.2329, 0.7252], ["Tm", 0.293, 0.087, 0.6914], ["Tm", 0.0103, 0.8962, 0.8564], ["O", 0.5279, 0.1815, 0.6946], ["B", 0.9255, 0.5863, 0.9481], ["O", 0.0786, 0.2145, 0.7985], ["Tm", 0.652, 0.6129, 0.8915], ["B", 0.3215, 0.53, 0.8565], ["B", 0.4977, 0.4457, 0.8414], ["Tm", 0.0575, 0.5223, 0.7459], ["O", 0.0015, 0.0228, 0.9622], ["O", 0.0898, 0.0028, 0.8096], ["O", 0.1342, 0.3211, 0.6501], ["O", 0.4328, 0.3805, 0.8145], ["O", 0.3609, 0.0874, 0.7412], ["O", 0.1463, 0.6393, 0.8224], ["Tm", 0.156, 0.6752, 0.6745], ["O", 0.3316, 0.6507, 0.8704], ["O", 0.3027, 0.8878, 0.7016], ["O", 0.5093, 0.0141, 0.9635], ["O", 0.4252, 0.4918, 0.8616], ["O", 0.6527, 0.8417, 0.6508], ["O", 0.3316, 0.1831, 0.6505], ["O", 0.4688, 0.5963, 0.7101], ["Tm", 0.8406, 0.5441, 0.8218], ["O", 0.9266, 0.5763, 0.9175], ["B", 0.5284, 0.4029, 0.7917], ["O", 0.4949, 0.3119, 0.7664], ["Tm", 0.6597, 0.634, 0.6835], ["O", 0.2175, 0.4607, 0.8355], ["O", 0.2451, 0.1732, 0.7736], ["O", 0.6326, 0.9485, 0.6962], ["O", 0.1832, 0.3869, 0.9614], ["Tm", 0.9316, 0.3111, 0.6845], ["B", 0.1112, 0.3265, 0.7798], ["O", 0.1585, 0.8471, 0.9629], ["B", 0.2855, 0.6587, 0.8998], ["O", 0.7747, 0.8432, 0.9154], ["Tm", 0.2995, 0.4515, 0.68], ["O", 0.5925, 0.4118, 0.9191], ["O", 0.3204, 0.6488, 0.6514], ["B", 0.6344, 0.8579, 0.8551], ["O", 0.1122, 0.4493, 0.7898], ["B", 0.5412, 0.6323, 0.7365], ["O", 0.5746, 0.9349, 0.8549], ["O", 0.6718, 0.8478, 0.9615], ["O", 0.6606, 0.3326, 0.6522], ["B", 0.61, 0.3141, 0.6815], ["O", 0.6852, 0.6657, 0.7344], ["O", 0.9202, 0.9077, 0.769], ["B", 0.5857, 0.4205, 0.949], ["B", 0.5927, 0.156, 0.823], ["B", 0.3645, 0.1832, 0.7604], ["O", 0.9059, 0.4634, 0.8692], ["B", 0.911, 0.5701, 0.887], ["O", 0.9632, 0.1492, 0.7174], ["B", 0.964, 0.8825, 0.795], ["O", 0.9894, 0.5229, 0.9639], ["O", 0.1401, 0.4887, 0.7009], ["O", 0.4631, 0.0688, 0.816], ["O", 0.9066, 0.53, 0.7762], ["O", 0.0852, 0.0455, 0.8946], ["B", 0.1411, 0.1312, 0.7941], ["O", 0.0795, 0.7071, 0.7199], ["B", 0.2439, 0.5231, 0.9478], ["B", 0.6091, 0.9326, 0.6661], ["O", 0.8516, 0.6482, 0.9621], ["O", 0.8576, 0.3831, 0.7228], ["B", 0.2868, 0.9005, 0.892], ["O", 0.6281, 0.4737, 0.8503], ["Tm", 0.7361, 0.4746, 0.7457], ["O", 0.1318, 0.3313, 0.7497], ["O", 0.523, 0.9768, 0.651], ["O", 0.2195, 0.2421, 0.7097], ["Tm", 0.8514, 0.0656, 0.9337], ["O", 0.8267, 0.1888, 0.9651], ["O", 0.3452, 0.175, 0.9629], ["O", 0.2888, 0.7846, 0.9061], ["O", 0.2169, 0.883, 0.8649], ["O", 0.8213, 0.1596, 0.6504], ["O", 0.8683, 0.8433, 0.693], ["Tm", 0.5581, 0.1602, 0.9298], ["O", 0.5242, 0.4868, 0.9645], ["Tm", 0.1768, 0.0177, 0.9373], ["O", 0.4621, 0.7866, 0.8005], ["Tm", 0.8084, 0.9272, 0.7322], ["O", 0.9136, 0.7685, 0.8141], ["B", 0.5176, 0.7807, 0.7742], ["O", 0.5322, 0.6687, 0.9216], ["O", 0.6477, 0.3451, 0.9646], ["B", 0.6514, 0.7789, 0.9331], ["O", 0.7158, 0.1393, 0.9053], ["O", 0.9917, 0.981, 0.6497], ["O", 0.2982, 0.7929, 0.7493], ["O", 0.3507, 0.0295, 0.9069], ["O", 0.6113, 0.9023, 0.7565], ["B", 0.0196, 0.1202, 0.8837], ["B", 0.1582, 0.5237, 0.8172], ["O", 0.1606, 0.8481, 0.6501], ["Tm", 0.3534, 0.8371, 0.8319], ["O", 0.2311, 0.5372, 0.9172], ["B", 0.2225, 0.8008, 0.7264], ["O", 0.3187, 0.6484, 0.9639], ["O", 0.6469, 0.4387, 0.6977], ["O", 0.6658, 0.5076, 0.7912], ["O", 0.8883, 0.6749, 0.8732], ["O", 0.6893, 0.7774, 0.855], ["O", 0.9455, 0.0777, 0.8572], ["O", 0.7234, 0.2487, 0.829], ["O", 0.9848, 0.4935, 0.6512], ["B", 0.9101, 0.8543, 0.6643], ["O", 0.4946, 0.5087, 0.6507], ["Tm", 0.8519, 0.2363, 0.8704], ["Tm", 0.4999, 0.9901, 0.728], ["O", 0.4827, 0.6445, 0.7627], ["O", 0.8445, 0.7149, 0.6496], ["O", 0.0046, 0.2184, 0.9009]]}, "structure_after_r2scan": {"lattice_angstrom": [[9.228, 5.328, 0.0], [-9.228, 5.328, 0.0], [0.0, 0.0, 44.63]], "sites_fractional": [["Si", 0.9944, 0.4939, 0.6147], ["Si", 0.1691, 0.8378, 0.6148], ["Si", 0.9992, 0.9973, 0.6123], ["Si", 0.1569, 0.3259, 0.614], ["Si", 0.3319, 0.6592, 0.6148], ["Si", 0.3332, 0.1691, 0.6146], ["Si", 0.5, 0.4982, 0.6137], ["Si", 0.6636, 0.8322, 0.613], ["Si", 0.5036, 0.9934, 0.6147], ["Si", 0.6625, 0.3288, 0.6146], ["Si", 0.8372, 0.6721, 0.6117], ["Si", 0.8303, 0.1632, 0.6145], ["C", 0.1648, 0.665, 0.6018], ["C", 0.3377, 0.0015, 0.6016], ["C", 0.1645, 0.164, 0.5998], ["C", 0.33, 0.4936, 0.6004], ["C", 0.4962, 0.8268, 0.5993], ["C", 0.5001, 0.3329, 0.5999], ["C", 0.6666, 0.6667, 0.5999], ["C", 0.8319, 0.9976, 0.5997], ["C", 0.6645, 0.164, 0.6003], ["C", 0.8304, 0.4991, 0.6011], ["C", 0.0035, 0.8341, 0.5985], ["C", 0.9952, 0.3306, 0.5995], ["Si", 0.1664, 0.6664, 0.5585], ["Si", 0.3347, 0.0004, 0.5583], ["Si", 0.1663, 0.1663, 0.5576], ["Si", 0.3325, 0.4986, 0.5579], ["Si", 0.4989, 0.8319, 0.5574], ["Si", 0.4999, 0.333, 0.5577], ["Si", 0.6663, 0.6667, 0.5574], ["Si", 0.8331, 0.9999, 0.5575], ["Si", 0.6659, 0.1661, 0.558], ["Si", 0.8327, 0.4995, 0.5579], ["Si", 0.0012, 0.8336, 0.5569], ["Si", 0.999, 0.3329, 0.5576], ["C", 0.1667, 0.5, 0.5436], ["C", 0.3333, 0.8333, 0.5436], ["C", 0.1667, 1.0, 0.5436], ["C", 0.3333, 0.3333, 0.5436], ["C", 0.5, 0.6667, 0.5436], ["C", 0.5, 0.1667, 0.5436], ["C", 0.6667, 0.5, 0.5436], ["C", 0.8333, 0.8333, 0.5436], ["C", 0.6667, 1.0, 0.5436], ["C", 0.8333, 0.3333, 0.5436], ["C", 0.0, 0.6667, 0.5436], ["C", 0.0, 0.1667, 0.5436], ["Si", 0.1667, 0.5, 0.5012], ["Si", 0.3333, 0.8333, 0.5012], ["Si", 0.1667, 1.0, 0.5012], ["Si", 0.3333, 0.3333, 0.5012], ["Si", 0.5, 0.6667, 0.5012], ["Si", 0.5, 0.1667, 0.5012], ["Si", 0.6667, 0.5, 0.5012], ["Si", 0.8333, 0.8333, 0.5012], ["Si", 0.6667, 1.0, 0.5012], ["Si", 0.8333, 0.3333, 0.5012], ["Si", 0.0, 0.6667, 0.5012], ["Si", 0.0, 0.1667, 0.5012], ["C", 0.1667, 0.6667, 0.4871], ["C", 0.3333, 0.0, 0.4871], ["C", 0.1667, 0.1667, 0.4871], ["C", 0.3333, 0.5, 0.4871], ["C", 0.5, 0.8333, 0.4871], ["C", 0.5, 0.3333, 0.4871], ["C", 0.6667, 0.6667, 0.4871], ["C", 0.8333, 0.0, 0.4871], ["C", 0.6667, 0.1667, 0.4871], ["C", 0.8333, 0.5, 0.4871], ["C", 0.0, 0.8333, 0.4871], ["C", 0.0, 0.3333, 0.4871], ["Si", 0.1667, 0.6667, 0.4448], ["Si", 0.3333, 0.0, 0.4448], ["Si", 0.1667, 0.1667, 0.4448], ["Si", 0.3333, 0.5, 0.4448], ["Si", 0.5, 0.8333, 0.4448], ["Si", 0.5, 0.3333, 0.4448], ["Si", 0.6667, 0.6667, 0.4448], ["Si", 0.8333, 0.0, 0.4448], ["Si", 0.6667, 0.1667, 0.4448], ["Si", 0.8333, 0.5, 0.4448], ["Si", 0.0, 0.8333, 0.4448], ["Si", 0.0, 0.3333, 0.4448], ["C", 1.0, 0.5, 0.4308], ["C", 0.1667, 0.8333, 0.4308], ["C", 0.0, 0.0, 0.4308], ["C", 0.1667, 0.3333, 0.4308], ["C", 0.3333, 0.6667, 0.4308], ["C", 0.3333, 0.1667, 0.4308], ["C", 0.5, 0.5, 0.4308], ["C", 0.6667, 0.8333, 0.4308], ["C", 0.5, 1.0, 0.4308], ["C", 0.6667, 0.3333, 0.4308], ["C", 0.8333, 0.6667, 0.4308], ["C", 0.8333, 0.1667, 0.4308], ["Si", 1.0, 0.5, 0.3884], ["Si", 0.1667, 0.8333, 0.3884], ["Si", 0.0, 0.0, 0.3884], ["Si", 0.1667, 0.3333, 0.3884], ["Si", 0.3333, 0.6667, 0.3884], ["Si", 0.3333, 0.1667, 0.3884], ["Si", 0.5, 0.5, 0.3884], ["Si", 0.6667, 0.8333, 0.3884], ["Si", 0.5, 1.0, 0.3884], ["Si", 0.6667, 0.3333, 0.3884], ["Si", 0.8333, 0.6667, 0.3884], ["Si", 0.8333, 0.1667, 0.3884], ["C", 0.1667, 0.6667, 0.3742], ["C", 0.3333, 0.0, 0.3742], ["C", 0.1667, 0.1667, 0.3742], ["C", 0.3333, 0.5, 0.3742], ["C", 0.5, 0.8333, 0.3742], ["C", 0.5, 0.3333, 0.3742], ["C", 0.6667, 0.6667, 0.3742], ["C", 0.8333, 0.0, 0.3742], ["C", 0.6667, 0.1667, 0.3742], ["C", 0.8333, 0.5, 0.3742], ["C", 0.0, 0.8333, 0.3742], ["C", 0.0, 0.3333, 0.3742], ["H", 0.1667, 0.6667, 0.3503], ["H", 0.3333, 0.0, 0.3503], ["H", 0.1667, 0.1667, 0.3503], ["H", 0.3333, 0.5, 0.3503], ["H", 0.5, 0.8333, 0.3503], ["H", 0.5, 0.3333, 0.3503], ["H", 0.6667, 0.6667, 0.3503], ["H", 0.8333, 0.0, 0.3503], ["H", 0.6667, 0.1667, 0.3503], ["H", 0.8333, 0.5, 0.3503], ["H", 0.0, 0.8333, 0.3503], ["H", 0.0, 0.3333, 0.3503], ["Si", 0.9976, 0.5041, 0.9998], ["Si", 0.1679, 0.8362, 0.999], ["Si", 0.002, 0.006, 0.9991], ["Si", 0.1711, 0.3432, 0.9989], ["Si", 0.3332, 0.6656, 0.0005], ["Si", 0.3362, 0.1681, 0.9998], ["Si", 0.503, 0.4967, 0.0013], ["Si", 0.666, 0.8345, 0.999], ["Si", 0.4999, 0.0011, 0.0001], ["Si", 0.6634, 0.3341, 0.0032], ["Si", 0.8371, 0.6661, 0.9997], ["Si", 0.8308, 0.1736, 0.0006], ["C", 0.1667, 0.6682, 0.0134], ["C", 0.333, 0.0005, 0.0143], ["C", 0.1688, 0.1727, 0.0127], ["C", 0.338, 0.502, 0.0144], ["C", 0.5001, 0.8329, 0.0134], ["C", 0.4981, 0.3321, 0.0162], ["C", 0.6697, 0.6688, 0.0126], ["C", 0.8327, 0.003, 0.0129], ["C", 0.6648, 0.1686, 0.0153], ["C", 0.8327, 0.5007, 0.0151], ["C", 0.9999, 0.8363, 0.0132], ["C", 0.0024, 0.3389, 0.0132], ["Si", 0.1666, 0.6671, 0.056], ["Si", 0.3331, 0.9999, 0.0562], ["Si", 0.1672, 0.1681, 0.0557], ["Si", 0.3341, 0.4998, 0.0565], ["Si", 0.4999, 0.8331, 0.0561], ["Si", 0.4989, 0.3323, 0.0574], ["Si", 0.6676, 0.6674, 0.056], ["Si", 0.8331, 0.0002, 0.0558], ["Si", 0.6659, 0.1668, 0.0569], ["Si", 0.8335, 0.5002, 0.0569], ["Si", 0.9998, 0.8339, 0.0559], ["Si", 0.0007, 0.3346, 0.056], ["C", 0.1667, 0.5, 0.0704], ["C", 0.3333, 0.8333, 0.0704], ["C", 0.1667, 1.0, 0.0704], ["C", 0.3333, 0.3333, 0.0704], ["C", 0.5, 0.6667, 0.0704], ["C", 0.5, 0.1667, 0.0704], ["C", 0.6667, 0.5, 0.0704], ["C", 0.8333, 0.8333, 0.0704], ["C", 0.6667, 1.0, 0.0704], ["C", 0.8333, 0.3333, 0.0704], ["C", 0.0, 0.6667, 0.0704], ["C", 0.0, 0.1667, 0.0704], ["Si", 0.1667, 0.5, 0.1128], ["Si", 0.3333, 0.8333, 0.1128], ["Si", 0.1667, 1.0, 0.1128], ["Si", 0.3333, 0.3333, 0.1128], ["Si", 0.5, 0.6667, 0.1128], ["Si", 0.5, 0.1667, 0.1128], ["Si", 0.6667, 0.5, 0.1128], ["Si", 0.8333, 0.8333, 0.1128], ["Si", 0.6667, 1.0, 0.1128], ["Si", 0.8333, 0.3333, 0.1128], ["Si", 0.0, 0.6667, 0.1128], ["Si", 0.0, 0.1667, 0.1128], ["C", 0.1667, 0.6667, 0.127], ["C", 0.3333, 0.0, 0.127], ["C", 0.1667, 0.1667, 0.127], ["C", 0.3333, 0.5, 0.127], ["C", 0.5, 0.8333, 0.127], ["C", 0.5, 0.3333, 0.127], ["C", 0.6667, 0.6667, 0.127], ["C", 0.8333, 0.0, 0.127], ["C", 0.6667, 0.1667, 0.127], ["C", 0.8333, 0.5, 0.127], ["C", 0.0, 0.8333, 0.127], ["C", 0.0, 0.3333, 0.127], ["Si", 0.1667, 0.6667, 0.1693], ["Si", 0.3333, 0.0, 0.1693], ["Si", 0.1667, 0.1667, 0.1693], ["Si", 0.3333, 0.5, 0.1693], ["Si", 0.5, 0.8333, 0.1693], ["Si", 0.5, 0.3333, 0.1693], ["Si", 0.6667, 0.6667, 0.1693], ["Si", 0.8333, 0.0, 0.1693], ["Si", 0.6667, 0.1667, 0.1693], ["Si", 0.8333, 0.5, 0.1693], ["Si", 0.0, 0.8333, 0.1693], ["Si", 0.0, 0.3333, 0.1693], ["C", 1.0, 0.5, 0.1832], ["C", 0.1667, 0.8333, 0.1832], ["C", 0.0, 0.0, 0.1832], ["C", 0.1667, 0.3333, 0.1832], ["C", 0.3333, 0.6667, 0.1832], ["C", 0.3333, 0.1667, 0.1832], ["C", 0.5, 0.5, 0.1832], ["C", 0.6667, 0.8333, 0.1832], ["C", 0.5, 1.0, 0.1832], ["C", 0.6667, 0.3333, 0.1832], ["C", 0.8333, 0.6667, 0.1832], ["C", 0.8333, 0.1667, 0.1832], ["Si", 1.0, 0.5, 0.2257], ["Si", 0.1667, 0.8333, 0.2257], ["Si", 0.0, 0.0, 0.2257], ["Si", 0.1667, 0.3333, 0.2257], ["Si", 0.3333, 0.6667, 0.2257], ["Si", 0.3333, 0.1667, 0.2257], ["Si", 0.5, 0.5, 0.2257], ["Si", 0.6667, 0.8333, 0.2257], ["Si", 0.5, 1.0, 0.2257], ["Si", 0.6667, 0.3333, 0.2257], ["Si", 0.8333, 0.6667, 0.2257], ["Si", 0.8333, 0.1667, 0.2257], ["C", 0.1667, 0.6667, 0.2398], ["C", 0.3333, 0.0, 0.2398], ["C", 0.1667, 0.1667, 0.2398], ["C", 0.3333, 0.5, 0.2398], ["C", 0.5, 0.8333, 0.2398], ["C", 0.5, 0.3333, 0.2398], ["C", 0.6667, 0.6667, 0.2398], ["C", 0.8333, 0.0, 0.2398], ["C", 0.6667, 0.1667, 0.2398], ["C", 0.8333, 0.5, 0.2398], ["C", 0.0, 0.8333, 0.2398], ["C", 0.0, 0.3333, 0.2398], ["H", 0.1667, 0.6667, 0.2638], ["H", 0.3333, 0.0, 0.2638], ["H", 0.1667, 0.1667, 0.2638], ["H", 0.3333, 0.5, 0.2638], ["H", 0.5, 0.8333, 0.2638], ["H", 0.5, 0.3333, 0.2638], ["H", 0.6667, 0.6667, 0.2638], ["H", 0.8333, 0.0, 0.2638], ["H", 0.6667, 0.1667, 0.2638], ["H", 0.8333, 0.5, 0.2638], ["H", 0.0, 0.8333, 0.2638], ["H", 0.0, 0.3333, 0.2638], ["B", 0.1217, 0.2134, 0.7253], ["Tm", 0.3025, 0.0667, 0.6887], ["Tm", 0.0808, 0.869, 0.8522], ["O", 0.5311, 0.1756, 0.6936], ["B", 0.9129, 0.5781, 0.9478], ["O", 0.1154, 0.1987, 0.7989], ["Tm", 0.6951, 0.6104, 0.8943], ["B", 0.3824, 0.5159, 0.8574], ["B", 0.5555, 0.4276, 0.8446], ["Tm", 0.0956, 0.5041, 0.747], ["O", 0.0114, 0.0222, 0.9622], ["O", 0.1389, 0.9919, 0.8073], ["O", 0.1348, 0.3144, 0.6502], ["O", 0.4923, 0.3537, 0.8183], ["O", 0.393, 0.0662, 0.7452], ["O", 0.2198, 0.637, 0.8253], ["Tm", 0.1611, 0.6626, 0.6745], ["O", 0.3917, 0.6349, 0.8723], ["O", 0.2991, 0.865, 0.7042], ["O", 0.5082, 0.006, 0.9645], ["O", 0.4803, 0.4727, 0.8641], ["O", 0.6566, 0.8377, 0.6505], ["O", 0.3321, 0.1841, 0.6506], ["O", 0.4817, 0.5639, 0.711], ["Tm", 0.8805, 0.5274, 0.8215], ["O", 0.8981, 0.5732, 0.9165], ["B", 0.5804, 0.3874, 0.7936], ["O", 0.5494, 0.2927, 0.769], ["Tm", 0.6758, 0.6192, 0.6834], ["O", 0.2878, 0.4539, 0.8347], ["O", 0.3011, 0.1855, 0.7753], ["O", 0.6323, 0.9362, 0.696], ["O", 0.185, 0.3804, 0.9618], ["Tm", 0.9503, 0.2977, 0.6838], ["B", 0.149, 0.3138, 0.7808], ["O", 0.1595, 0.8397, 0.9629], ["B", 0.3429, 0.6507, 0.9008], ["O", 0.7945, 0.8374, 0.9178], ["Tm", 0.3126, 0.4344, 0.6788], ["O", 0.5834, 0.3932, 0.9203], ["O", 0.3268, 0.6426, 0.6516], ["B", 0.7773, 0.8963, 0.8545], ["O", 0.1639, 0.4418, 0.7914], ["B", 0.559, 0.6072, 0.7368], ["O", 0.6884, 0.9563, 0.8528], ["O", 0.6734, 0.8417, 0.9614], ["O", 0.6597, 0.3284, 0.6513], ["B", 0.6208, 0.3068, 0.6812], ["O", 0.7068, 0.6553, 0.734], ["O", 0.9625, 0.8993, 0.7676], ["B", 0.5762, 0.4079, 0.9501], ["B", 0.6352, 0.147, 0.8189], ["B", 0.4117, 0.1725, 0.7629], ["O", 0.922, 0.4184, 0.8776], ["B", 0.9369, 0.5433, 0.8877], ["O", 0.9792, 0.1331, 0.7179], ["B", 0.0112, 0.8718, 0.7928], ["O", 0.9825, 0.518, 0.9625], ["O", 0.1604, 0.4802, 0.7004], ["O", 0.5112, 0.0404, 0.8152], ["O", 0.9432, 0.5034, 0.7777], ["O", 0.0919, 0.001, 0.8907], ["B", 0.1869, 0.1242, 0.7937], ["O", 0.0742, 0.678, 0.722], ["B", 0.2561, 0.5158, 0.9482], ["B", 0.6104, 0.9248, 0.6658], ["O", 0.8448, 0.6432, 0.9624], ["O", 0.8856, 0.3665, 0.724], ["B", 0.3362, 0.8937, 0.8935], ["O", 0.6874, 0.4626, 0.8539], ["Tm", 0.7873, 0.4778, 0.7449], ["O", 0.1517, 0.3107, 0.7503], ["O", 0.5238, 0.9709, 0.6512], ["O", 0.2337, 0.2226, 0.7091], ["Tm", 0.8505, 0.0534, 0.936], ["O", 0.8217, 0.1868, 0.9649], ["O", 0.3466, 0.1699, 0.9632], ["O", 0.3605, 0.786, 0.905], ["O", 0.2858, 0.8805, 0.8644], ["O", 0.8211, 0.1542, 0.6504], ["O", 0.8837, 0.8332, 0.6929], ["Tm", 0.5736, 0.1607, 0.9323], ["O", 0.5168, 0.4772, 0.965], ["Tm", 0.1851, 0.0092, 0.9369], ["O", 0.5108, 0.762, 0.8033], ["Tm", 0.8316, 0.9101, 0.7334], ["O", 0.966, 0.7542, 0.8106], ["B", 0.5473, 0.7504, 0.7757], ["O", 0.5534, 0.6572, 0.9212], ["O", 0.6475, 0.3425, 0.966], ["B", 0.6655, 0.7705, 0.9338], ["O", 0.7136, 0.1171, 0.907], ["O", 0.9929, 0.9769, 0.6494], ["O", 0.2957, 0.7486, 0.749], ["O", 0.3661, 0.0126, 0.9099], ["O", 0.6285, 0.8704, 0.7565], ["B", 0.0053, 0.0527, 0.8817], ["B", 0.2245, 0.5197, 0.8183], ["O", 0.1714, 0.8487, 0.6516], ["Tm", 0.439, 0.8249, 0.8391], ["O", 0.2601, 0.5283, 0.9172], ["B", 0.2181, 0.7705, 0.7277], ["O", 0.3233, 0.6423, 0.964], ["O", 0.6788, 0.4324, 0.6985], ["O", 0.7096, 0.506, 0.7913], ["O", 0.9694, 0.6547, 0.8678], ["O", 0.7435, 0.7584, 0.8571], ["O", 0.9325, 0.003, 0.8537], ["O", 0.7598, 0.2532, 0.825], ["O", 0.987, 0.4848, 0.6517], ["B", 0.9186, 0.8486, 0.6636], ["O", 0.5072, 0.5062, 0.6505], ["Tm", 0.8362, 0.1909, 0.8699], ["Tm", 0.4995, 0.9479, 0.7308], ["O", 0.5005, 0.6132, 0.7636], ["O", 0.8518, 0.71, 0.6489], ["O", 0.9878, 0.1535, 0.8965]]}, "definitions": "The barrier for holes is the channel's valence edge less the insulator's, and that for electrons is the insulator's conduction edge less the channel's. By our own rule, the glass's valence edge passes over one filled level for every 20 anions, which in oxides usually puts it 0.2 to 0.7 eV under the highest, and with nitrogen can put it further. Its conduction edge passes over up to as many empty levels that are spread over fewer than ten atoms.", "run_times": ["r²SCAN and HSE06 on the channel's crystal in our DFT code (8 atoms): 8 s on 16 vCPUs (Intel Xeon).", "melt, quench and vibrations of the glass with PET-MAD, 6 runs (120 atoms): 2,386 to 2,698 s each on 4 vCPUs (AMD EPYC).", "r²SCAN relaxation of the glass in our DFT code, 6 runs (120 atoms): 343 to 476 s each on 16 vCPUs (AMD EPYC, Intel Xeon).", "levels of the glass in our DFT code, once with HSE06 and twice with dielectric-dependent PBE0, 6 runs (120 atoms): 217 to 1,059 s each on 16 vCPUs (AMD EPYC, Intel Xeon).", "melt and quench of the insulator on the channel with PET-MAD, 10 runs (285 atoms): 696 to 2,071 s each on 16 vCPUs (AMD EPYC, Intel Xeon).", "r²SCAN relaxation of the stack in our DFT code, 10 runs (381 atoms): 210 to 502 s each on 16 vCPUs (AMD EPYC, Intel Xeon)."]}